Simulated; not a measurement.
{"formula": "Sr2I3Br", "space_group": "C2/m", "property": "orbital make-up of the electronic states", "method": {"name": "r²SCAN+rVV10, with Löwdin's projections of the states", "program": "our DFT code", "known_error": "In our tests on 61 crystals, our DFT code and VASP agreed within 0.05 eV on a centre and 1 point on a share nine times in ten, but another choice of orbitals often changes a share by 10 to 60% of itself, and typically moves a centre by 0.1 eV, or by 0.3 for an early metal's d and 0.7 for a metal's p."}, "notes": ["Our DFT code projects the states on free atoms' orbitals, made orthogonal by Löwdin's method, and our own script averages over energy, so counts and shares are approximate.", "A shell's centre is the mean energy of the middle 80% of its filled states, over all its element's atoms, and its marks are the means around their 10% and 90% points. Its count includes its share of the bonds, so a formally empty shell has one too.", "Energies are from the valence-band top, and states are counted down to −17 eV. A shell may have gaps between its marks, so its centre is a mean and needn't be a level. Weight in a distant band can pull a mark far out, and the centre too.", "The shares of the highest filled and the lowest empty state are means over any states that are degenerate with them. Those within 0.3 eV can differ, since a flatter band nearby can outweigh that state.", "The rest of the states lies in shells that aren't named, such as most elements' outer s, or in no orbital, as between the atoms. Most metals' empty p shells aren't projected on, so their neighbours' counts and shares take in part of that weight.", "The empty d shell of Sr is projected on for the shares, and not for the counts.", "The d shell of Sr is wide enough to take in part of the neighbours' states, so its weight in the filled states can be too high.", "These states are calculated without spin–orbit coupling, which would split Br 4p and I 5p.", "The remaining notes are on the crystal's structure and ground state.", "The gap of a halide in r²SCAN+rVV10 is typically 25 to 35% too narrow, by our tests.", "With spin–orbit coupling a gap in r²SCAN+rVV10 is usually too narrow, so it needn't be nearer the real one than the gap without."], "structure": {"cell": {"a": 18.447, "b": 4.862, "c": 12.352, "beta": 116.01}, "sites": [["Sr", "4i", 0.112, 0, 0.4258], ["Sr", "4i", 0.357, 0, 0.1696], ["I", "4i", 0.1577, 0, 0.0188], ["I", "4i", 0.2796, 0, 0.3857], ["I", "4i", 0.4471, 0, 0.7732], ["Br", "4i", 0.0734, 0, 0.6546]], "relaxed_in": "r²SCAN+rVV10", "starting_structure": "a calculated one from the Alexandria database"}, "values": {"filled_shells": {"I 5p": {"electrons_per_atom": 5.7, "centre_eV": -1.02, "lower_mark_eV": -2.1, "upper_mark_eV": -0.3}, "Br 4p": {"electrons_per_atom": 5.8, "centre_eV": -2.4, "lower_mark_eV": -3.0, "upper_mark_eV": -1.1}}, "shares_within_0.3_eV_of_the_valence_band_top_percent": {"I 5p": 93, "Sr 4d": 3, "Br 4p": 3, "the rest": 1}, "shares_within_0.3_eV_of_the_conduction_band_bottom_percent": {"Sr 4d": 69, "I 5p": 5, "Br 4p": 2, "the rest": 24}, "shares_of_the_highest_filled_state_percent": {"I 5p": 98, "Br 4p": 1, "Sr 4d": 1, "the rest": 1}, "shares_of_the_lowest_empty_state_percent": {"Sr 4d": 73, "I 5p": 4, "Br 4p": 1, "the rest": 22}}, "ground_state": {"method": "r²SCAN+rVV10", "program": "our DFT code", "energy_above_hull_meV_per_atom": 25, "magnetic_order": "none"}, "run_times": {"this_property": ["Our DFT code, r²SCAN+rVV10 single point with density of states, 2 runs (12 atoms, 6×6×6 k-mesh, 12×12×12 k-mesh for the density of states): 1.9 to 3.0 min each on 16 vCPUs.", "Of these, the runs added for the analysis of the shells (methods run: r²SCAN+rVV10) used 48 vCPU-minutes.", "Of these, the runs added for the analysis of the band edges (methods run: r²SCAN+rVV10) used 31 vCPU-minutes.", "A calculation may also rest on runs that weren't added for it."]}}